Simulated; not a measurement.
{"formula": "Te", "space_group": "R-3", "property": "lattice thermal conductivity", "of": {"temperature_K": 600}, "method": {"name": "the phonons' Boltzmann equation with three-phonon, four-phonon and isotope scattering, and wave-like tunnelling between branches, on forces from r²SCAN+rVV10", "program": "The DFT code, phono3py 4.13 and FourPhonon 1.3, with our own scripts for the force constants", "known_error": "In our tests near 300 K, some in PBEsol, crystals that were too anharmonic for this method or had imaginary modes came out at 0.3 to 4 times the measured value."}, "notes": ["Wavevectors q are in the reciprocal axes of the conventional cell.", "The values leave out spin–orbit coupling.", "The remaining notes are on the crystal's structure and ground state.", "Without spin–orbit coupling, a narrow gap in r²SCAN+rVV10 of a compound of Sb, Te, Hg or Tl can be too wide as well as too narrow."], "caution": "Some of these results are doubtful; see the notes after them.", "structure": {"cell": {"a": 12.228, "c": 4.813}, "sites": [["Te", "18f", 0.0377, 0.2191, 0.1476]], "relaxed_in": "r²SCAN+rVV10", "starting_structure": "a calculated one from the Alexandria database"}, "values": {"conductivity_W_per_m_K": null}, "ground_state": {"method": "r²SCAN+rVV10", "program": "dft", "energy_above_hull_meV_per_atom": 27, "magnetic_order": "none"}, "notes_on_the_results": {"notes": ["The conductivity isn't settled, since in displacements as large as thermal motion's at 600 K the cubic forces are 30.4% of the harmonic ones, and we trust force constants of the lattice at rest only up to 30%. Its phonons' widths are on average 5.7% of their frequencies. The fitted force constants give no imaginary phonon.", "The solution itself came to 0.63 W/(m K), as a mean over directions. That and the figures below may be far off, and count as no values. In our tests, crystals that were too anharmonic mostly came out at 0.4 to 0.9 times their measured conductivities, but CuI at 4 times. The force constants were fitted to the forces in 186 randomly displaced supercells.", "By direction, the solution came to 0.78 W/(m K) in the plane of a and b, and 0.33 along c. Across weak bonds the value is the least sure: in three layered crystals, other random supercells moved it by 11 to 24%, and the ratio of the best direction to the worst by up to 37%.", "The heat capacity is 1.19 MJ/(m³ K). In displacements as large as classical thermal motion's, the cubic forces are 30% of the harmonic ones. The strongest bonds set that figure, which says little of a loosely held atom. Over all the modes, most of which carry little heat, the phonons' widths are on average 5.7% of their frequencies. Four-phonon collisions make 16% of the scattering of those that carry the heat.", "Half of the heat is carried by phonons below 32 cm⁻¹, and nine tenths below 75, in a spectrum that reaches 159. Half is carried by free paths of over 5.1 nm, in modes that hold 3.4% of the heat capacity. Half is carried by phonons that are faster than 1.3 km/s, and half by those that live longer than 3.8 ps. These medians follow whichever modes still carry the heat, so more scattering can raise them. Those figures are of the mean over directions. In the worst one, half of the heat is carried by modes that hold 0.89% of the heat capacity, and the carriers' velocities have a median component that way of 0.82 km/s, and their lifetimes a median of 5.7 ps. In the best, those are 2.4%, 0.98 km/s and 3.5 ps.", "By frequency, in steps of 10 cm⁻¹ from zero, the shares of the heat are 8, 18, 20, 20, 11, 7, 4, 2, 2 and 2%, with 5% above 100. By branch, counted from the lowest at each wavevector, the first 6 carry 29, 24, 22, 6, 4 and 3%, and the other 12 together 12%.", "These are the 8 modes with the largest shares of the heat on this mesh of 2,205 wavevectors, each with its number of equivalent wavevectors, its frequency, speed and lifetime, and their joint share: branch 1 at q = (1/7, 0, 0), ×6, 6 cm⁻¹, 1.4 km/s, 63 ps, 2.2%; branch 3 at q = (1/7, 0, 0), ×6, 13 cm⁻¹, 2.8 km/s, 12 ps, 1.8%; branch 2 at q = (1/7, 0, 1/15), ×6, 10 cm⁻¹, 1.8 km/s, 33 ps, 1.7%; branch 3 at q = (0, 0, 1/15), ×2, 8 cm⁻¹, 1.7 km/s, 74 ps, 1.6%; branch 2 at q = (1/7, 0, 0), ×6, 9 cm⁻¹, 2.0 km/s, 19 ps, 1.4%; branch 1 at q = (0, 1/7, 1/15), ×6, 8 cm⁻¹, 1.4 km/s, 33 ps, 1.1%; branch 3 at q = (0, 1/7, 1/15), ×6, 16 cm⁻¹, 2.7 km/s, 9.4 ps, 1.1%; branch 1 at q = (1/7, 0, 1/15), ×6, 8 cm⁻¹, 1.4 km/s, 35 ps, 1.1%. The modes nearest Γ also stand for the longer waves that the mesh misses, so their shares, and those of the lowest frequencies, depend on the mesh. The four-phonon rates are sampled at random, so the lifetime and share of a mode that is scattered mostly that way can be far off.", "It would be 17% higher without four-phonon scattering, the same with one isotope of each element, and 1% higher by relaxation times. Tunnelling between modes gives 19% of it, or 0.12 W/(m K), which is left out of the shares of the heat above. Our own correction for the longest sound waves, which phono3py's mesh samples poorly, gives 5% of the conductivity. In grains of 100 nm, whose walls scatter every phonon, it is 0.57 W/(m K), or 90% as much. Of the heat in those grains, tunnelling aside, half is carried below 33 cm⁻¹ and nine tenths below 79, and the lowest three branches carry 72%. With the bulk crystal's tunnelling, the conductivity within such a grain is 0.72 W/(m K) along a, 0.72 along b and 0.29 along c. Tunnelling isn't calculated again for the mean values without four-phonon scattering, with one isotope of each element and in grains, but is held at 0.12 W/(m K).", "By the fitted force constants, the lowest optical mode at Γ is 64 cm⁻¹; and the lowest mode of the waves that double the cell, at q = (1/2, 0, 1/2), is 30 cm⁻¹. Under 40 cm⁻¹ the fit can be off by tens of cm⁻¹, and can hide a weak instability.", "At 600 K its phonons are strongly damped. Heat then also shifts their frequencies, which is left out, and can change the value by a third or more.", "A separate calculation of its harmonic spectrum, by frozen waves, found no imaginary mode at its own wavevectors.", "The remaining notes are on the crystal's structure and ground state.", "The crystal lies 27 meV per atom above another structure of this formula, a measured one (COD 9008580) in space group P3_221, whose strongest bonds, judged by their lengths, form chains."]}, "run_times": {"this_property": ["Drawing of randomly displaced supercells: 1 s on 4 vCPUs (Intel Xeon).", "r²SCAN+rVV10 single point, 188 runs: from 10 s (18 atoms, 20 k-points) to 43 s (30 atoms, 3×3×3 k-mesh) on 16 vCPUs (AMD EPYC), summing to 68 min.", "r²SCAN+rVV10 single point, 2 runs (18 atoms, 12 k-points): 17 s each on 4 vCPUs (AMD EPYC).", "phono3py and FourPhonon, phonon Boltzmann transport with three-phonon scattering and randomly sampled four-phonon processes, after a fit of force constants to given forces (6 atoms, 2,205 three-phonon q-points): 7.1 min on 16 vCPUs (AMD EPYC).", "Together these used 20 vCPU-hours."]}}